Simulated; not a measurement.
{"what": "The least recoil energy that knocks NH₄ off a surface, as in sputtering and in the ion step of plasma atomic layer etching", "surface": "a rearranged form of amorphous Si₃N₄ with NH₂ and NH, then modified (added HCl: 6 in the cell, or 5.2 per nm²)", "kick": "It's given to the group NH₄, led by its N, along the outward normal. All its atoms get the same velocity, whereas a real collision usually hits one. Of a recoil of the N alone, only 78% would be the motion of the group as a whole, so its threshold could be quite different.", "series": "Other records change the material, its ending, the modifier, its coverage, the kicked atoms or the angle.", "method": "Born–Oppenheimer molecular dynamics in plane-wave PAW DFT, with r²SCAN in VASP, a cutoff of 400 eV and no dipole correction. It has Γ alone, Gaussian smearing of 0.08 eV, whose free energy it follows, and the PAW files Cl, H, N and Si.", "search": "The kicked atoms are given one common velocity, and the rest start still, at 0 K. Velocity Verlet moves them on VASP's forces, with no thermostat and a time step that keeps each move under about 0.1 Å. As bonds stretch, the electrons are solved again from spin-polarised starts, and a lower state is taken. A trial near the threshold then goes back to about where that state became the lower. The energy that it still gains is added to the outward motion of the kicked atoms and their ligands. A trial ends once the leading atom has turned back, or has come clear, with whatever it carries, by 2.5 Å more than the covalent radii's sum and at least 4 Å, or by 0.8 Å less once it's over the whole slab and pulled by under 0.2 eV/Å. One that does neither in 1.6 ps or 700 steps, or that nears the slab's next image, counts as not leaving. One that is clear counts as leaving if it has energy to spare. That is its kinetic energy along the normal, less the binding that remains and the numerical drift of the total energy, of which a hot molecule, or one with atoms that weren't kicked, is charged only its rise's share. The binding comes from the slab and the fragment calculated apart, each neutral and as it stands. Kicks are tried until one that takes it off and one that doesn't lie within 6%. That assumes that a stronger kick never does less, which can fail where the atom runs into others or can take them with it. Where that seemed likely, a weaker kick was tried too.", "limits": "This is one site and one direction, and counts only the first flight. What leaves is taken to be neutral, and the electrons stay in their lowest state that was found. Their total spin is free to change, which a real flight may be too quick for, and would then cost more. There are no vibrations, which would spread the threshold, and no spin–orbit coupling, which would lower it for a heavy open-shell atom. It isn't the ion energy at which sputtering begins, since an ion passes on only part of its energy, and that has to be turned outwards.", "check_against_measurements": "Three thresholds in r²SCAN were checked against electron-beam damage. A threshold's largest part is the energy to free an atom, which was checked by 24 elements' cohesive energies, without zero-point or spin–orbit terms. In r²SCAN those are a mean of 0.36 eV (6%) off, and the differences between elements 0.51 eV (25%), of which 94% have the right sign. The three thresholds meet the marks that were set beforehand, and those differences miss theirs, of 20%. Neither check has a surface of this sort, so it's unchecked.", "slab": "Cl₆H₃₄N₄₆Si₃₁, over 116 Å². The slab was cut from a glass that learned NEP potentials quenched from the melt, and that r²SCAN+rVV10 relaxed to zero stress. Its lower part is held, and the cut bonds there are capped with H. The learned PET-MAD-S 1.6 annealed both the glass and the slab's top, and r²SCAN+rVV10 then chose among several forms. This is one patch of 1.2 nm² of one glass, whose sites differ from each other and from other patches'. Its top has tetrahedra that share an edge, which may be unusually reactive. All that, and any count in its name, describes the surface as it was first made. A further search with nothing added, on learned potentials and then in DFT, found a rearranged form, which is the start here. Its energy against the first, in eV a cell, is -0.89 in r²SCAN+rVV10, -1.07 in RPBE and -0.80 in rev-vdW-DF2. Back bonds broken: 3 Si–N. New ones: 2 Si–N. It has 2 more NH and 1 fewer NH₂. Pairs of tetrahedra that share an edge, which may be unusually reactive: 6, against 5 at first. A real surface needn't have this form. The modified layer is the lowest, in r²SCAN+rVV10 in our DFT code, of those that learned potentials proposed after 8,655 trial structures. A plasma leaves a layer that is less ordered, and often thicker. Its lattice is r²SCAN+rVV10's, from our DFT code. Its free atoms were relaxed in r²SCAN in VASP, to a largest force of 0.04 eV/Å.", "threshold_in_r²SCAN": {"eV": 5.75, "between_eV": [5.664, 5.975], "found": "where the spare energy vanishes, by interpolation", "the_N_leaves_just_above_it_as": "NH₄", "ratio_to_the_frozen_removal_energy": 1.06}, "the_kicked_atoms": {"about": "In r²SCAN, before the kick. Bonds are judged by distance, up to 1.25 times the covalent radii's sum, but none is counted between a compound's cations, and only one for an H on a non-metal. Bader's charges scatter by about 0.1 e between like atoms.", "kicked_mass_Da": 18.0, "depth_of_the_N_under_the_highest_atom_Å": 1.01, "bonds_to_the_rest_Å": "none", "bonds_within_the_group_Å": {"N–H": [1.02, 1.02, 1.07, 1.08]}, "nearest_contact": "H–Cl, at 1.92 Å. With no bond by that rule, it may still be held by its charge or by hydrogen bonds.", "Bader_charges_e": {"the_kicked_N": -1.31, "the_whole_group": 0.76}, "the_slab's_gap_on_these_k_points_eV": 4.33}, "frozen_removal_energy": {"about": "The energy to take the kicked atoms far away with every atom frozen, theirs and the slab's, as single points on the r²SCAN structure. The slab and the free atoms are each neutral, and each the lowest that a few starting spins led to. The other methods start from r²SCAN's electronic states, and only rVV10 has long-range dispersion. Nothing relaxes, so it's more than a desorption energy.", "eV": {"r²SCAN": 5.45, "r²SCAN+rVV10": 5.55, "PBEsol": 5.25, "RPBE": 4.76, "HSE06": 5.72}, "the_methods": "agree that it costs energy", "spread_eV": 0.96, "spread_%_of_r²SCAN's": 17.6, "moments_in_r²SCAN_μB": {"free NH₄": 1, "the slab that is left": 1.0}}, "trials_in_r²SCAN": [{"kick_eV": 2.832, "outcome": "the N turned back", "after_fs": 115, "steps_calculated": 77, "highest_rise_of_the_group's_centre_Å": 2.98, "drift_of_the_total_energy_%_of_the_kick": 4.8}, {"kick_eV": 5.664, "outcome": "NH₄ comes clear, but would fall back", "after_fs": 51, "steps_calculated": 44, "highest_rise_of_the_group's_centre_Å": 3.38, "kinetic_energy_along_the_normal_eV": 2.71, "binding_that_remains_eV": 2.71, "spare_eV": -0.1, "drift_of_the_total_energy_%_of_the_kick": 1.8}, {"kick_eV": 5.975, "outcome": "NH₄ leaves", "after_fs": 48, "steps_calculated": 43, "highest_rise_of_the_group's_centre_Å": 3.34, "kinetic_energy_along_the_normal_eV": 3.07, "binding_that_remains_eV": 2.71, "spare_eV": 0.24, "drift_of_the_total_energy_%_of_the_kick": 1.9}, {"kick_eV": 7.923, "outcome": "NH₄ leaves", "after_fs": 39, "steps_calculated": 40, "highest_rise_of_the_group's_centre_Å": 3.28, "kinetic_energy_along_the_normal_eV": 5.08, "binding_that_remains_eV": 2.74, "spare_eV": 2.25, "drift_of_the_total_energy_%_of_the_kick": 1.1}], "the_slowest_flight_that_left": {"about": "In r²SCAN, after the kick of 5.975 eV. The rise, the kinetic energy and the pull are along the normal, for the centre of mass of the kicked atoms with any ligands that hung on them, less any that have broken away. Their moment is that within the PAW spheres, which hold only part of it.", "columns": ["fs", "rise_Å", "kinetic_energy_eV", "the_cell's_potential_energy_eV", "pull_back_eV_per_Å", "moment_μB"], "rows": [[6.73, 0.54, 5.81, 0.19, 0.69, 0.0], [13.57, 1.06, 5.36, 0.65, 0.97, 0.0], [20.3, 1.56, 4.82, 1.15, 1.08, 0.0], [26.74, 2.01, 4.33, 1.61, 1.07, 0.0], [34.7, 2.54, 3.79, 2.09, 1.0, 0.0], [42.68, 3.03, 3.34, 2.5, 0.87, 0.0]], "hardest_pull_eV_per_Å": 1.14, "at_a_rise_of_Å": 1.48, "as_NH₄_comes_clear": {"angle_from_the_normal_deg": 11, "kinetic_energy_of_its_sideways_motion_eV": 0.11, "kinetic_energy_of_its_rotation_and_vibration_eV": 0.05, "kinetic_energy_of_the_slab_eV": 0.11, "largest_move_of_an_atom_of_the_slab_Å": 0.14}}, "tests_of_the_method": {"The frozen removal energy in r²SCAN on a shifted 2×2 mesh": {"eV": 5.45, "difference_eV": 0.0, "difference_%": 0.1}}, "structure": {"about": "In Å, with atoms counted from 0.", "cell": [[10.728, 0.0, 0.0], [0.593, 10.854, 0.0], [0.0, 0.0, 26.3]], "symbols": ["Si", "N", "Si", "N", "N", "N", "N", "Si", "N", "Si", "Si", "N", "N", "Si", "N", "Si", "N", "Si", "Si", "Si", "N", "N", "Si", "N", "N", "N", "H", "H", "H", "H", "H", "H", "H", "H", "H", "H", "H", "H", "H", "N", "Si", "Si", "N", "Si", "N", "Si", "N", "N", "Si", "N", "N", "N", "Si", "Si", "Si", "N", "Si", "Si", "N", "N", "Si", "Si", "N", "N", "N", "Si", "Si", "Si", "Si", "Si", "Si", "N", "N", "Si", "Si", "N", "N", "N", "N", "N", "N", "N", "H", "N", "N", "N", "N", "N", "N", "N", "N", "H", "Cl", "H", "H", "Cl", "H", "H", "H", "H", "H", "H", "Cl", "H", "H", "Cl", "Cl", "H", "H", "H", "H", "H", "H", "H", "H", "H", "Cl"], "positions": [[1.007, 4.578, 2.898], [3.734, 6.919, 3.282], [5.192, 1.868, 3.478], [8.811, 6.255, 3.483], [3.711, 2.662, 3.536], [5.474, 0.144, 3.553], [0.959, 6.191, 3.706], [7.428, 7.49, 3.714], [8.138, 0.096, 3.828], [2.231, 7.385, 3.867], [4.791, 5.75, 3.882], [10.335, 8.554, 4.019], [1.193, 3.546, 4.276], [10.277, 6.88, 4.401], [3.258, 10.443, 4.433], [10.619, 2.415, 4.501], [6.178, 6.616, 4.522], [6.696, 0.455, 4.708], [2.89, 3.427, 4.774], [9.291, 9.658, 4.783], [6.376, 2.136, 4.84], [7.897, 8.588, 4.904], [8.696, 4.95, 4.914], [9.094, 3.269, 4.985], [3.942, 4.813, 5.137], [2.371, 7.853, 5.543], [3.997, 7.335, 2.398], [3.483, 2.948, 2.589], [6.258, 10.457, 2.727], [11.187, 8.916, 3.608], [8.732, 0.884, 3.606], [2.967, 10.382, 3.474], [10.494, 4.26, 2.169], [2.188, 4.547, 2.0], [5.754, 2.33, 2.18], [6.981, 8.052, 2.418], [1.956, 8.568, 3.009], [5.228, 4.858, 2.786], [10.335, 1.802, 3.178], [0.405, 1.171, 5.45], [2.071, 0.787, 5.518], [3.303, 9.308, 5.745], [9.864, 5.913, 5.782], [7.575, 2.957, 5.784], [7.28, 4.688, 5.928], [6.712, 8.973, 6.168], [4.933, 8.925, 6.29], [3.014, 2.159, 5.958], [6.452, 6.188, 6.205], [9.861, 10.215, 6.462], [7.224, 10.635, 6.344], [2.358, 10.406, 6.736], [3.999, 5.005, 6.854], [10.819, 0.107, 6.785], [1.945, 7.003, 7.162], [7.165, 7.556, 7.121], [8.591, 11.168, 7.303], [10.1, 5.555, 7.421], [8.282, 2.019, 7.071], [0.76, 9.136, 9.462], [3.672, 2.212, 7.569], [4.654, 7.946, 7.726], [10.703, 3.947, 7.79], [4.659, 3.601, 7.546], [2.969, 7.95, 8.184], [10.481, 7.806, 9.247], [4.737, 10.591, 9.312], [9.684, 2.524, 8.097], [7.799, 1.63, 10.128], [1.597, 4.087, 8.415], [7.803, 7.074, 8.629], [5.307, 8.979, 8.976], [7.679, 0.314, 8.997], [2.457, 9.03, 9.456], [1.382, 1.202, 9.266], [10.701, 1.091, 8.208], [8.692, 5.651, 8.381], [2.426, -0.212, 9.47], [11.085, 6.924, 7.9], [8.879, 2.828, 9.555], [2.328, 2.505, 8.598], [10.702, 6.76, 10.72], [8.025, -2.377, 10.297], [0.774, 1.651, 10.793], [8.36, 1.032, 11.607], [8.829, 8.253, 9.299], [1.64, 4.756, 10.033], [7.394, 6.223, 13.346], [4.526, 0.845, 8.097], [2.382, 5.284, 7.358], [5.019, 6.302, 7.199], [7.797, 7.167, 13.045], [6.086, 2.823, 10.427], [6.487, 6.079, 12.908], [0.365, 9.913, 9.99], [8.769, 8.738, 12.449], [8.116, 0.106, 11.958], [2.591, 5.019, 10.295], [5.351, 0.613, 7.535], [9.312, 3.357, 10.321], [1.326, 4.048, 10.707], [8.446, 4.813, 8.912], [5.506, 10.823, 11.214], [8.443, 1.708, 12.362], [5.571, 8.532, 9.851], [6.496, 6.43, 10.136], [3.04, 8.094, 11.241], [7.305, 6.19, 14.359], [7.586, -0.602, 9.431], [9.906, 6.166, 11.008], [5.239, 3.722, 8.376], [10.916, 7.33, 11.544], [11.479, 6.032, 10.526], [1.382, 1.556, 11.599], [-0.195, 1.485, 11.062], [8.085, 5.468, 13.013], [9.486, 4.316, 12.386]], "held_atoms": [0, 1, 2, 3, 4, 5, 6, 7, 8, 9, 10, 11, 12, 13, 14, 15, 16, 17, 18, 19, 20, 21, 22, 23, 24, 25, 26, 27, 28, 29, 30, 31, 32, 33, 34, 35, 36, 37, 38], "kicked_atoms": [87, 91, 93, 107, 115], "direction_of_the_kick": [0, 0, 1], "moves_of_over_0.2_Å_by_the_end_of_the_trial_at_5.975_eV": {"N 87": [0.3, 0.05, 3.34], "H 91": [0.08, -0.01, 3.15], "H 93": [0.2, 0.02, 3.85], "H 107": [0.79, 0.12, 3.27], "H 115": [0.06, 0.05, 3.13]}}, "notes_on_the_results": {"doubts": ["The NH₄ is an ion on the surface, by its Bader charge, and what leaves is taken to be neutral. Unless a proton moves, much of the threshold is the cost of moving an electron."]}, "run_times": ["r²SCAN relaxation in VASP (117 atoms): 398 s on 32 vCPUs (AMD EPYC).", "single point in VASP (r²SCAN), 7 runs (112 to 117 atoms): 44 to 697 s each on 32 vCPUs (AMD EPYC, Intel Xeon).", "single points of a free atom or molecule in VASP, in several spin states (r²SCAN), 4 runs (5 atoms): 34 to 58 s each on 16 vCPUs (AMD EPYC, Intel Xeon).", "a leg of a r²SCAN trajectory in VASP, 4 runs (117 atoms): 1,126 to 1,379 s each on 32 vCPUs (AMD EPYC, Intel Xeon).", "single points in VASP (r²SCAN, r²SCAN+rVV10, PBEsol, RPBE), 2 runs (112 to 117 atoms): 108 to 619 s each on 32 vCPUs (AMD EPYC, Intel Xeon).", "single points of a free atom or molecule in VASP, in several spin states (r²SCAN, r²SCAN+rVV10, PBEsol, RPBE) (5 atoms): 78 s on 16 vCPUs (AMD EPYC).", "r²SCAN single point in VASP, with Bader's charges by critic2 (117 atoms): 85 s on 32 vCPUs (Intel Xeon).", "single points in VASP (r²SCAN, HSE06), 2 runs (112 to 117 atoms): 295 to 1,342 s each on 32 vCPUs (Intel Xeon).", "single points of a free atom or molecule in VASP, in several spin states (r²SCAN, HSE06) (5 atoms): 80 s on 16 vCPUs (AMD EPYC)."]}